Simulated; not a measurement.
{"formula": "La3PS2", "space_group": "P-3m1", "property": "Bader charges", "method": {"name": "r²SCAN+rVV10, with Bader's analysis of the density", "program": "our DFT code", "known_error": "In our tests on over 100 crystals, our DFT code's and VASP's mean charges of an element differed by 0.01 e in the median, and by about 0.3 e at most, in perchlorates, where our DFT code's match a calculation with all the electrons."}, "notes": ["A Bader charge is not an oxidation state: in a salt it's usually smaller, and in an alloy it also counts how the atoms share the space.", "Our own script averages the atoms' charges, and gives any maximum of the density on a bond between two like atoms of a non-metal or metalloid to those atoms.", "Electrons between the atoms, as in an electride, count as an atom's unless the density has a maximum there."], "caution": "The crystal's structure or ground state is in some doubt; see the notes after the results.", "values": {"mean_charges_e": {"La": 1.63, "P": -1.82, "S": -1.53}, "mean_basin_volumes_Å3": {"La": 22.5, "P": 31.3, "S": 28.8}}, "structure": {"cell": {"a": 4.196, "c": 10.247}, "sites": [["La", "1a", 0, 0, 0], ["La", "2d", "1/3", "2/3", 0.3349], ["P", "1b", 0, 0, 0.5], ["S", "2d", "1/3", "2/3", 0.8368]], "relaxed_in": "r²SCAN+rVV10", "starting_structure": "a calculated one from the Open Quantum Materials Database"}, "ground_state": {"method": "r²SCAN+rVV10", "program": "our DFT code", "energy_above_hull_meV_per_atom": 13, "magnetic_order": "none"}, "notes_on_the_results": {"notes": ["The remaining notes are on the crystal's structure and ground state.", "The crystal lies 13 meV per atom above another structure of this formula, one from Alexandria in space group Immm."]}, "run_times": {"this_property": ["Our DFT code, r²SCAN+rVV10 single point with Bader charges (6 atoms, 576 k-points): 15 s on 4 vCPUs (AMD EPYC)."]}}